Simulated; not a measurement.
{"formula": "TiPdSi", "space_group": "Pnma", "property": "orbital make-up of the electronic states", "method": {"name": "r²SCAN, with Löwdin's projections of the states", "program": "our DFT code", "known_error": "In our tests on 61 crystals, our DFT code and VASP agreed within 0.05 eV on a centre and 1 point on a share nine times in ten, but another choice of orbitals often changes a share by 10 to 60% of itself, and typically moves a centre by 0.1 eV, or by 0.3 for an early metal's d and 0.7 for a metal's p."}, "notes": ["Our DFT code projects the states on free atoms' orbitals, made orthogonal by Löwdin's method, and our own script averages over energy, so counts and shares are approximate.", "A shell's centre is the mean energy of the middle 80% of its filled states, over all its element's atoms, and its marks are the means around their 10% and 90% points. Its count includes its share of the bonds, so a formally empty shell has one too.", "Energies are from the Fermi level, and states are counted down to −12 eV, or −17 for Ti 3d and Si 3p. A shell may have gaps between its marks, so its centre is a mean and needn't be a level. Weight in a distant band can pull a mark far out, and the centre too.", "Densities of states are of both spins, and are converged to about 5%, except beside narrow peaks and in dips. Those at the Fermi level are averaged over about 0.1 eV, so beside a steep edge they take in its tail.", "The rest of the states lies in shells that aren't named, such as most elements' outer s, or in no orbital, as between the atoms. Most metals' empty p shells aren't projected on, so their neighbours' counts and shares take in part of that weight."], "structure": {"cell": {"a": 6.336, "b": 3.767, "c": 7.388}, "sites": [["Ti", "4c", 0.0293, 0.25, 0.1764], ["Pd", "4c", 0.1453, 0.25, 0.5623], ["Si", "4c", 0.2549, 0.25, 0.8741]], "relaxed_in": "r²SCAN", "starting_structure": "a calculated one from the Materials Project"}, "values": {"filled_shells": {"Ti 3d": {"electrons_per_atom": 2.9, "centre_eV": -1.79, "lower_mark_eV": -5.5, "upper_mark_eV": -0.3}, "Pd 4d": {"electrons_per_atom": 9.2, "centre_eV": -4.29, "lower_mark_eV": -6.0, "upper_mark_eV": -2.2}, "Si 3p": {"electrons_per_atom": 3.1, "centre_eV": -3.55, "lower_mark_eV": -6.1, "upper_mark_eV": -0.9}}, "states_at_the_fermi_level_per_eV_per_atom": 0.13, "mean_states_per_eV_per_atom_in_ranges_from_the_fermi_level": {"−1.5 to 0 eV": 0.65, "−0.3 to 0 eV": 0.38, "0 to 0.3 eV": 0.17, "0 to 1.5 eV": 0.73}, "shares_at_the_fermi_level_percent": {"Ti 3d": 70, "Pd 4d": 13, "Si 3p": 11, "the rest": 5}, "states_at_the_fermi_level_per_eV_per_atom_of_its_element": {"Ti 3d": 0.28, "Pd 4d": 0.054, "Si 3p": 0.046}}, "ground_state": {"method": "r²SCAN", "program": "our DFT code", "energy_above_hull_meV_per_atom": 0, "magnetic_order": "none"}, "notes_on_the_results": {"notes": ["Within 1.5 eV of the Fermi level the density of states, per eV and atom and averaged over about 0.1 eV, is highest (1.12) at the upper end of that range. Within 1.5 eV of the Fermi level it is lowest (0.11) at +0.10 eV."]}, "run_times": {"this_property": ["Our DFT code, r²SCAN single point with density of states (12 atoms, 300 k-points, 1,683-point k-mesh for the density of states): 25 s on 16 vCPUs (AMD EPYC)."]}}